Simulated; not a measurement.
{"formula": "Ra2Mg(BO3)2", "space_group": "R-3m", "property": "Bader charges", "method": {"name": "r²SCAN, with Bader's analysis of the density", "program": "our DFT code", "known_error": "In our tests on over 100 crystals, our DFT code's and VASP's mean charges of an element differed by 0.01 e in the median, and by about 0.3 e at most, in perchlorates, where our DFT code's match a calculation with all the electrons."}, "notes": ["A Bader charge is not an oxidation state: in a salt it's usually smaller, and in an alloy it also counts how the atoms share the space.", "Our own script averages the atoms' charges, and gives any maximum of the density on a bond between two like atoms of a non-metal or metalloid to those atoms.", "The values leave out spin–orbit coupling.", "The remaining notes are on the crystal's structure and ground state.", "Nearly all the compounds of Ra from which the hull is built are copies of like elements' compounds, so a missing competing phase is likelier than usual.", "The gap in r²SCAN is typically 20 to 30% too narrow, by our tests."], "structure": {"cell": {"a": 5.435, "c": 17.055}, "sites": [["Ra", "6c", 0, 0, 0.2244], ["Mg", "3a", 0, 0, 0], ["B", "6c", 0, 0, 0.4071], ["O", "18h", 0.1476, 0.8524, 0.5937]], "relaxed_in": "r²SCAN", "starting_structure": "a calculated one, made by putting other elements into a structure from the Materials Project or the Crystallography Open Database, with its cell estimated from like compounds, by learned potentials and a fit to DFT's volumes"}, "values": {"mean_charges_e": {"Ra": 1.63, "Mg": 1.78, "B": 2.38, "O": -1.64}, "mean_basin_volumes_Å3": {"Ra": 24.6, "Mg": 4.9, "B": 1.6, "O": 14.7}}, "ground_state": {"method": "r²SCAN", "program": "our DFT code", "energy_above_hull_meV_per_atom": 0, "magnetic_order": "none"}, "run_times": {"this_property": ["Our DFT code, r²SCAN single point with Bader charges (11 atoms, 320 k-points): 28 s on 4 vCPUs (Intel Xeon)."]}}